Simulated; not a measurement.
{"formula": "BaSr4U3O14", "space_group": "Cmce", "property": "elastic stiffness", "method": {"name": "r²SCAN, from the stresses under strains of about 1% with the atoms relaxed, at 0 K", "program": "dft", "known_error": "In our tests of r²SCAN on semiconductors and insulators without moments, the bulk modulus was typically 6% from the measured one (167 crystals), and the shear modulus 4%, mostly too high (57)."}, "notes": ["The constants are the independent ones, in Voigt's notation, with x along a and y in the plane of a and b.", "The first three moduli are a polycrystal's, as Hill's means of Reuss's and Voigt's bounds, and they give the sound speeds and the Debye temperature. The hydrostatic bulk modulus is a single crystal's, in the limit of zero pressure. The minimum conductivity is Cahill's estimate of what vibrations alone would carry in the same solid fully disordered, at high temperature, and isn't the crystal's.", "An elastically stable crystal can still have unstable vibrations.", "The values leave out spin–orbit coupling.", "The remaining notes are on the crystal's structure and ground state.", "Where empty 5f levels set the gap, that in r²SCAN can be far narrower than a hybrid functional's, and we haven't tested it against measurement.", "With spin–orbit coupling a gap in r²SCAN is usually too narrow, so it needn't be nearer the real one than the gap without."], "caution": "The crystal's structure or ground state is in some doubt; see the notes after the results.", "structure": {"cell": {"a": 11.394, "b": 11.399, "c": 11.001}, "sites": [["Ba", "4a", 0, 0, 0], ["Sr", "8e", 0.25, 0.0212, 0.25], ["Sr", "8f", 0, 0.2487, 0.2755], ["U", "4b", 0.5, 0, 0], ["U", "8c", 0.25, 0.25, 0], ["O", "8f", 0, 0.0651, 0.6632], ["O", "16g", 0.1267, 0.12, 0.4254], ["O", "16g", 0.1407, 0.1736, 0.1241], ["O", "16g", 0.1701, 0.1373, 0.8826]], "relaxed_in": "r²SCAN", "starting_structure": "a calculated one from the Materials Project"}, "values": {"bulk_modulus_GPa": 102, "shear_modulus_GPa": 48.2, "young_modulus_GPa": 125, "poisson_ratio": 0.3, "elastically_stable": true, "elastic_constants_GPa": {"C11": 153, "C12": 75.4, "C13": 71.3, "C22": 173, "C23": 79.1, "C33": 140, "C44": 60.9, "C55": 49.8, "C66": 54.1}, "density_g_per_cm3": 6.63, "hydrostatic_bulk_modulus_GPa": 101, "bulk_modulus_bounds_GPa": [101, 102], "shear_modulus_bounds_GPa": [47.4, 49.0], "universal_anisotropy_index": 0.18, "bulk_over_shear_modulus": 2.11, "young_moduli_along_x_y_z_GPa": [107, 118, 92.9], "linear_compressibilities_along_x_y_z_per_TPa": [3.47, 2.44, 3.99], "longitudinal_sound_speed_km_per_s": 5.0, "transverse_sound_speed_km_per_s": 2.7, "mean_sound_speed_km_per_s": 3.01, "debye_temperature_K": 354, "minimum_lattice_thermal_conductivity_W_per_m_K": 0.9}, "ground_state": {"method": "r²SCAN", "program": "dft", "energy_above_hull_meV_per_atom": 0, "magnetic_order": "none"}, "notes_on_the_results": {"notes": ["The remaining notes are on the crystal's structure and ground state.", "The ground state's band edges weren't searched for again with spin–orbit coupling, so its gap with that may be too wide."]}, "run_times": {"this_property": ["r²SCAN relaxation in a fixed cell for the elastic constants, 7 runs (44 atoms, 32 k-points): from 30 s (5 steps) to 1.8 min (6 steps) on 16 vCPUs, summing to 8.4 min."]}}